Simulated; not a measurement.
{"formula": "Cr2AsN", "space_group": "Pmmn", "property": "Bader charges", "method": {"name": "r²SCAN, with Bader's analysis of the density", "program": "our DFT code", "known_error": "In our tests on over 100 crystals, our DFT code's and VASP's mean charges of an element differed by 0.01 e in the median, and by about 0.3 e at most, in perchlorates, where our DFT code's match a calculation with all the electrons."}, "notes": ["A Bader charge is not an oxidation state: in a salt it's usually smaller, and in an alloy it also counts how the atoms share the space.", "Our own script averages the atoms' charges, and gives any maximum of the density on a bond between two like atoms of a non-metal or metalloid to those atoms.", "Electrons between the atoms, as in an electride, count as an atom's unless the density has a maximum there.", "The remaining notes are on the crystal's structure and ground state.", "r²SCAN can give a metal moments that are too large, or that the real one lacks, and can choose the wrong order."], "caution": "The crystal's structure or ground state is in some doubt; see the notes after the results.", "values": {"mean_charges_e": {"Cr": 1.23, "As": -0.89, "N": -1.57}, "mean_basin_volumes_Å3": {"Cr": 9.2, "As": 19.8, "N": 11.2}}, "structure": {"origin_choice": 2, "cell": {"a": 3.206, "b": 5.307, "c": 5.798}, "sites": [["Cr", "4e", 0.25, 0.0134, 0.1903], ["As", "2a", 0.25, 0.25, 0.5804], ["N", "2b", 0.25, 0.75, 0.9317]], "relaxed_in": "r²SCAN", "starting_structure": "a calculated one from the Open Quantum Materials Database"}, "ground_state": {"method": "r²SCAN", "program": "our DFT code", "energy_above_hull_meV_per_atom": 188, "magnetic_order": "antiferromagnetic"}, "notes_on_the_results": {"notes": ["The remaining notes are on the crystal's structure and ground state.", "The ground state's bands, in r²SCAN, touch or overlap only slightly, and that functional can close a real gap."]}, "run_times": {"this_property": ["Our DFT code, r²SCAN single point with Bader charges (16 atoms, 462 k-points, spin-polarised): 29 s on 16 vCPUs (AMD EPYC)."]}}